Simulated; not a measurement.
{"material": "amorphous Ge₂₁Te₇₉", "family": "infrared chalcogenide glasses", "design": {"base": "Te", "second": "Ge", "second_percent": 21, "third": null, "third_percent": 0, "fourth": null, "fourth_percent": 0}, "nominal_atomic_percent": {"Ge": 21.0, "Te": 79.0}, "method": "One cell of this glass, which learned potentials quenched from the melt and DFT then relaxed. One cell's values scatter about the glass's. The melts were cooled under a load, which was chosen to bring six trial glasses near their measured densities. So fast a quench leaves more disorder than a real glass has, and the composition may really crystallise or unmix. VASP then calculated the cells in r²SCAN+rVV10 at one k-point, without spin. A cell counts as relaxed if no force is over 0.15 eV/Å. A learned potential proposes how the ions follow a strain or a field, and directions in which it slides are pinned. That can leave one cell's modulus a fifth too high. The moduli are Voigt's averages, an upper bound. Neighbours are counted within 0.4 Å of the sum of their covalent radii but not across four-membered rings, and their means are over the atoms. The mean bond length averages each kind of bond's median. The formation energy is from the elements' crystals and molecules, whose runs had their own cutoff and k-meshes, with no correction. The electrons' responses are plain r²SCAN's. The spectrum is of independent electrons on a finer mesh, with the empty bands raised by HSE06's shift. Tauc's line is fitted where α is 100,000 to 400,000 per cm. The index is at 1550 nm, from that spectrum alone. The index leaves out the defects' absorption, below the Tauc gap or under 0.25 eV in r²SCAN. A nearly gapless cell's index can be a fifth from the others'.", "check_against_measurements": {"summary": "Against measurements on chalcogenide films and glasses, this method's mean error, and its root-mean-square error in a change, were: density 3% low and 4% (32 cases, and 1 with no value); Young's modulus 14% low and 20% (32 cases); index 7% high and 11% (18 cases); dielectric constant κ 4% high and 24% (8 cases, and 2 with no value); Tauc gap 22% low and 29% (27 cases). Over amorphous materials of all sorts, they were 1% high and 2% for 50 bond lengths, and 1% high and 13% for 53 coordination numbers. Between like materials the Tauc gap did no better than predicting no change. There were too few cases to judge dielectric constant κ. No formation energy or thermal conductivity was compared.", "properties": {"density": {"bar": "met", "least_change_taken_as_resolved": "10%"}, "Young's modulus": {"bar": "missed, with an error in a change of 20%, against a bar of 13% and 44% for predicting no change", "least_change_taken_as_resolved": "22%"}, "refractive index": {"bar": "missed, with an error in a change of 11%, against a bar of 3.5% and 22% for predicting no change", "least_change_taken_as_resolved": "13%"}, "mean bond length": {"bar": "missed, with an error in a change of 2.7% among films, against a bar of 2% and 22% for predicting no change", "least_change_taken_as_resolved": "4%"}, "mean coordination number": {"bar": "missed, with an error in a change of 13% (15% among films), against a bar of 10% and 69% for predicting no change", "least_change_taken_as_resolved": "17%"}}, "failed": {"Tauc gap, between like materials": "an error in a change of 29%, against a bar of 9% and 24% for predicting no change"}}, "atoms_in_the_cell": {"Ge": 21, "Te": 79}, "density_g_per_cm3": 5.53, "youngs_modulus_gpa": 21.466, "mean_coordination": 2.54, "mean_bond_length_angstrom": 2.719, "formation_energy_ev_per_atom": 0.083, "refractive_index": 4.681, "tauc_gap_ev": 0.543, "bulk_modulus_gpa": 17.437, "shear_modulus_gpa": 8.289, "hse06_gap_between_levels_at_gamma_ev": 0.253, "failures": ["It gave no response to a field. Its gap in r²SCAN is under 0.25 eV, which is too narrow for a finite field."], "structure_from_the_learned_potential": {"cubic_cell_side_angstrom": 15.034, "positions_angstrom": {"Ge": [[10.462, 10.432, 4.177], [8.315, 3.299, 5.532], [10.811, 7.581, 14.912], [9.132, 12.348, 6.952], [5.143, 2.972, 3.728], [9.307, 14.991, 14.763], [0.188, 7.107, 0.32], [4.05, 3.968, 9.618], [3.08, 0.449, 10.965], [10.098, 14.719, 7.073], [2.823, 12.453, 3.222], [7.295, 12.481, 13.959], [14.413, 0.602, 12.373], [0.664, 14.025, 8.76], [5.992, 10.459, 2.221], [6.776, 11.943, 4.065], [5.681, 3.18, 12.449], [1.451, 12.303, 12.516], [2.964, 1.406, 6.56], [6.538, 8.552, 13.403], [12.305, 2.069, 0.206]], "Te": [[12.197, 9.924, 12.199], [8.924, 2.332, 13.682], [14.56, 4.5, 11.542], [0.15, 6.822, 2.865], [0.294, 1.341, 9.961], [13.885, 13.13, 12.443], [14.001, 5.291, 6.713], [1.918, 8.871, 5.549], [11.469, 15.007, 9.326], [5.192, 9.982, 7.917], [10.474, 6.454, 6.264], [1.022, 1.063, 14.426], [12.154, 2.609, 9.005], [2.99, 7.719, 3.189], [8.153, 9.991, 5.407], [4.672, 0.534, 4.625], [11.282, 0.392, 4.84], [11.781, 9.985, 14.929], [0.586, 9.669, 11.949], [7.005, 14.242, 0.797], [13.467, 13.187, 3.905], [3.996, 11.628, 1.051], [9.604, 13.156, 12.91], [0.672, 9.611, 14.781], [3.926, 6.148, 0.403], [1.515, 4.837, 7.816], [3.416, 7.747, 7.539], [5.274, 12.302, 12.315], [6.312, 2.839, 14.987], [5.028, 1.338, 9.187], [10.379, 6.198, 9.098], [12.324, 11.448, 5.77], [0.458, 13.638, 0.814], [1.636, 3.003, 4.769], [11.506, 8.242, 3.268], [6.628, 13.041, 7.716], [0.436, 11.285, 3.038], [3.113, 3.066, 12.05], [7.744, 10.15, 0.156], [13.65, 12.397, 8.75], [2.268, 14.937, 2.704], [4.09, 14.574, 13.325], [12.907, 5.961, 14.741], [11.585, 14.749, 1.016], [9.794, 12.132, 2.311], [11.235, 9.283, 7.875], [7.715, 9.717, 11.346], [0.521, 10.261, 8.651], [7.969, 13.442, 10.138], [7.812, 1.07, 6.843], [5.819, 8.157, 3.409], [9.999, 11.526, 9.434], [1.269, 6.213, 10.183], [7.165, 5.562, 6.196], [3.991, 8.876, 13.995], [9.546, 3.635, 9.501], [12.296, 2.116, 12.616], [14.52, 2.874, 1.266], [8.744, 13.961, 4.15], [6.077, 5.245, 10.929], [3.357, 8.97, 11.299], [3.702, 3.365, 1.538], [4.588, 4.612, 5.703], [1.207, 14.405, 6.28], [10.543, 3.745, 1.102], [7.381, 6.24, 14.31], [10.828, 3.821, 5.445], [4.357, 11.921, 5.278], [12.748, 4.874, 2.636], [14.238, 2.58, 5.972], [7.105, 8.321, 9.049], [12.935, 7.043, 12.003], [9.763, 6.517, 12.795], [7.628, 3.042, 3.023], [1.654, 5.511, 13.862], [7.048, 1.292, 11.229], [9.228, 7.206, 1.883], [13.658, 8.121, 8.688], [2.556, 12.702, 9.966]]}}, "structure_relaxed_by_dft": {"cubic_cell_side_angstrom": 15.161, "positions_angstrom": {"Ge": [[10.641, 10.745, 4.146], [8.328, 3.269, 5.458], [10.977, 7.641, 14.95], [9.159, 12.537, 7.139], [5.152, 2.927, 3.693], [9.363, 0.008, 14.803], [0.233, 7.134, 0.366], [3.953, 3.977, 9.651], [3.056, 0.374, 11.104], [10.158, 14.915, 7.057], [2.86, 12.548, 3.28], [7.312, 12.596, 14.083], [14.477, 0.613, 12.531], [0.648, 14.107, 8.87], [6.085, 10.558, 2.304], [6.797, 12.172, 4.102], [5.665, 3.185, 12.416], [1.429, 12.395, 12.738], [2.916, 1.428, 6.619], [6.582, 8.665, 13.637], [12.367, 2.179, 0.224]], "Te": [[12.388, 10.04, 12.195], [8.958, 2.358, 13.659], [14.765, 4.614, 11.543], [0.204, 6.91, 2.916], [0.293, 1.322, 10.138], [13.96, 13.263, 12.557], [14.17, 5.351, 6.739], [2.024, 8.783, 5.676], [11.536, 15.127, 9.322], [5.163, 10.034, 8.18], [10.432, 6.402, 6.317], [0.934, 1.1, 14.624], [12.299, 2.588, 9.053], [3.138, 7.689, 3.284], [8.396, 10.42, 5.583], [4.676, 0.504, 4.679], [11.34, 0.445, 4.829], [11.865, 10.106, 14.869], [0.516, 9.751, 12.123], [7.101, 14.39, 0.785], [13.663, 13.363, 3.806], [4.037, 11.667, 1.119], [9.675, 13.225, 13.033], [0.642, 9.653, 14.952], [4.021, 5.987, 0.479], [1.578, 4.846, 7.866], [3.522, 7.724, 7.694], [5.255, 12.422, 12.467], [6.43, 2.8, 14.901], [4.895, 1.282, 9.173], [10.437, 6.223, 9.149], [12.539, 11.67, 5.761], [0.491, 13.78, 0.787], [1.472, 2.99, 4.912], [11.61, 8.525, 3.225], [6.678, 13.092, 7.917], [0.474, 11.397, 3.115], [3.067, 3.049, 12.111], [7.847, 10.314, 0.24], [13.827, 12.37, 8.863], [2.371, 15.077, 2.722], [4.118, 14.716, 13.469], [13.061, 5.973, 14.892], [11.63, 14.964, 0.975], [9.788, 12.387, 2.306], [11.543, 9.296, 7.801], [7.697, 9.807, 11.541], [0.644, 10.369, 8.765], [8.119, 13.526, 10.299], [7.779, 0.999, 6.791], [5.974, 8.176, 3.323], [10.122, 11.588, 9.449], [1.403, 6.315, 10.227], [7.167, 5.511, 6.192], [3.999, 8.853, 14.214], [9.649, 3.649, 9.533], [12.405, 2.22, 12.742], [14.589, 2.93, 1.349], [8.748, 14.263, 4.145], [5.982, 5.287, 10.923], [3.451, 9.067, 11.533], [3.645, 3.263, 1.553], [4.589, 4.516, 5.706], [1.197, 14.485, 6.392], [10.623, 3.861, 1.169], [7.486, 6.324, 14.33], [10.857, 3.807, 5.507], [4.385, 11.866, 5.312], [12.832, 5.017, 2.621], [14.234, 2.545, 6.283], [7.19, 8.458, 9.195], [13.125, 6.939, 12.081], [9.886, 6.563, 12.846], [7.618, 3.061, 2.944], [1.746, 5.532, 14.068], [6.954, 1.279, 11.144], [9.42, 7.348, 1.866], [13.893, 8.141, 8.727], [2.544, 12.791, 10.135]]}}, "run_times": ["melt and quench on a learned NEP in LAMMPS, and an anneal on PET-MAD-S 1.6, 6 runs (100 atoms): 791 to 817 s each on 4 vCPUs (AMD EPYC).", "r²SCAN+rVV10 relaxation in VASP, 6 runs (100 atoms): 688 to 1,364 s each on 16 vCPUs (AMD EPYC, Intel Xeon).", "a step, with no result, 4 runs: 82 to 168 s each on 16 vCPUs (AMD EPYC, Intel Xeon).", "r²SCAN+rVV10 elastic constants in VASP, 6 runs (100 atoms): 757 to 1,623 s each on 16 vCPUs (AMD EPYC, Intel Xeon).", "HSE06 levels in VASP, 4 runs (100 atoms): 174 to 304 s each on 16 vCPUs (AMD EPYC, Intel Xeon).", "r²SCAN optical spectrum in VASP, 4 runs (100 atoms): 537 to 743 s each on 16 vCPUs (AMD EPYC, Intel Xeon)."]}